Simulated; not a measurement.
{"formula": "CrMn6Ge6", "space_group": "P6/mmm", "property": "optical response and colour of a metal", "method": {"name": "r²SCAN", "program": "dft", "known_error": "In our tests on 21 metals, its reflectance near 633 nm missed the measured one by 4 percentage points in the median, but by 19 to 28 in copper, TiN and AuAl₂, and in an earlier test by 38 in VN."}, "notes": ["The spectrum is that of independent particles, without local fields or spin–orbit coupling. The free electrons' damping isn't calculated, but taken as 0.1 eV. The transitions between bands are smeared by 0.1 eV, and their lifetimes, which would smooth peaks and dips, are left out.", "A reflectance is a flat surface's at normal incidence, and the colour is that of its mirror reflection in daylight. They and ε are means over polarisations. The film is free-standing and has that mean ε, and the sunlight is AM1.5G. The sphere is far smaller than the wavelength, and a value for a range is a mean over photon energy.", "These are the figures of the magnetic order that is given, and can change much with that order. The plasma energy and colour can be far off if the moments are false.", "The lowest plasmon is taken as the first energy at which ε₁ rises through zero with an ε₂ under 2, or under 5 if that zero is sharp. The strongest peak of energy loss can lie far higher. Over 8 eV ε₁ often grazes zero, so the plasmon can be many eV wide, and another zero could have counted. Its energy hasn't been tested against measurement.", "The remaining notes are on the crystal's structure and ground state.", "r²SCAN puts the magnetic metals Cr, Fe and Co too low in energy beside many of their compounds, so one that has been made can seem unstable, most of all where that element is among its competing phases.", "r²SCAN can give a metal moments that are too large, or that the real one lacks, and can choose the wrong order."], "structure": {"cell": {"a": 5.096, "c": 8.136}, "sites": [["Cr", "1a", 0, 0, 0], ["Mn", "6i", 0.5, 0, 0.2501], ["Ge", "2c", "1/3", "2/3", 0], ["Ge", "2d", "1/3", "2/3", 0.5], ["Ge", "2e", 0, 0, 0.3283]], "relaxed_in": "r²SCAN", "starting_structure": "a calculated one, made by putting other elements into a structure from the Materials Project or the Crystallography Open Database and relaxing it with the learned potential PET-OMat"}, "values": {"unscreened_plasma_energy_of_free_electrons_eV": 3.13, "least_unscreened_plasma_energy_over_polarisations_eV": 2.68, "polarisation_of_plasmon_and_onset": "along c", "lowest_plasmon_eV": 18.55, "interband_onset_eV": null, "reflectance_percent": {"450 nm": 48, "550 nm": 51, "633 nm": 52, "650 nm": 52}, "permittivity_at_633_nm": {"ε1": 7.1, "ε2": 24}, "interband_ε2": {"0.5 eV": 62, "0.75 eV": 37, "1 eV": 29, "1.25 eV": 24, "1.5 eV": 18, "2 eV": 23, "3 eV": 16, "5 eV": 12}, "colour_CIELAB": {"L*": 77, "a*": 0, "b*": 3, "C*": 3}, "sunlight_absorbed_by_an_opaque_piece_percent": 46, "daylight_through_a_10_nm_film_percent": 21, "width_of_hyperbolic_range_eV": 0.0, "absorption_of_a_small_sphere_in_water_um2_per_um3": {"400 to 700 nm": 13, "700 to 1350 nm": 4.9}, "mean_interband_ε2_from_800_to_2500_nm": 32}, "ground_state": {"method": "r²SCAN", "program": "dft", "energy_above_hull_meV_per_atom": 56, "magnetic_order": "ferrimagnetic"}, "notes_on_the_results": {"notes": ["The free electrons' plasma energy is 3.13 eV (2.7 across c and 3.9 along c). The plasmon is given for light polarised along c, where the crystal conducts best. That polarisation's ε₁ first rises through zero at 1.74 eV, but with an ε₂ of 15 that is too damped to count as a plasmon. The lowest zero that is sharp, or has little loss, is the plasmon at 18.55 eV.", "Up to 8 eV, the mean ε₂ of the transitions between bands has a local peak of 24 at 2.0 eV. For light polarised along c, the ε₂ of the transitions between bands is already over 1 at 0.3 eV, the lowest energy that is looked at, so no onset is given. A clear window, in which it stays under 1 just above the plasmon, is looked for only where the plasmon lies under 5 eV.", "At 633 nm, depending on the polarisation, it reflects 55% across c and 47% along c, a contrast of 8 points.", "The absorption of a small sphere of it in water has no strong, clear peak between 0.5 and 5 eV, but rises to 42 μm² per μm³ by 5 eV. The sphere's plasmon needs ε₁ near −3.5 and a small ε₂.", "From 0.41 eV to 1.74 eV, ε₁ is negative for one polarisation and positive for another, and that is the widest of several such stretches. But to count as hyperbolic it has to be larger in size than ε₂ in both, and no such range is 0.05 eV wide. Within that stretch it comes nearest at 0.92 eV, where ε is 16 + 26i across c and −33 + 40i along c."]}, "run_times": {"this_property": ["r²SCAN single point with independent-particle optics (13 atoms, 600 k-points, 192 bands, k·p interpolation between the k-points, spin-polarised): 1.9 min on 16 vCPUs (AMD EPYC)."]}}